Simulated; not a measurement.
{"property": "core-level binding energies and their shifts (XPS)", "surface": "amorphous Si₃N₄ with 4.3 NH₂ and 4.3 NH per nm²", "species": "MoF6 (molybdenum hexafluoride), after a reaction on the surface. It is split into F5Mo (bonded to the surface's N) and F (bonded to the surface's Si). Within the adsorbate 1 Mo–F bond opened. Within the slab 1 Si–N and 2 N–H bonds opened and 2 N–H bonds formed.", "structure_from": "r²SCAN+rVV10 in our DFT code relaxed it, after a search with a learned potential. That search was for the whole adsorbate and met this product on the way, so other products may lie lower, and the barrier to it wasn't calculated. In that functional it lies at -3.41 eV from the clean slab and the free adsorbate.", "series": ["Core levels of the products of the adsorption of compounds of Mo on amorphous Si₃N₄ with 4.3 NH₂ and 4.3 NH per nm², changing the ligands", "Core levels of the products of the adsorption of the compounds MF6 on amorphous Si₃N₄ with 4.3 NH₂ and 4.3 NH per nm², changing the central atom M"], "slab": "The slab was cut from a glass that learned NEP potentials quenched from the melt, and that r²SCAN+rVV10 relaxed to zero stress. Its lower part is held, and the cut bonds there are capped with H. The learned PET-MAD-S 1.6 annealed both the glass and the slab's top, and r²SCAN+rVV10 then chose among several forms. Here its cell has 31 Si, 46 N, 28 H, Mo and 6 F in all, on 1.16 nm², which makes 0.86 of the added species per nm². This is one patch of 1.2 nm² of one glass, whose sites differ from each other and from other patches'. Its top has tetrahedra that share an edge, which may be unusually reactive. The clean face is metastable, as a rearranged form of a slab of 105 atoms lies about 2.9 eV lower in r²SCAN+rVV10.", "definition": "A binding energy is the energy that takes one electron out of that atom's core shell, with the other electrons relaxed and the nuclei held, as in the main line of an X-ray photoelectron spectrum (XPS). It counts from the clean face's vacuum level, with the substrate's own lines held where they are on the clean face, as spectra are aligned in practice. A measured spectrum counts from the sample's Fermi level, and so lies several eV lower, so it's the distances between the lines here, the substrate's included, that compare with one. A shift is this line less the other, so that a positive one is a higher binding energy. Its initial-state part is the change in the depth of the shell's Kohn–Sham level without a hole, and its final-state part is the rest, which is negative where the hole is better screened. Satellites, multiplets and vibrations are left out.", "method": "Plane-wave PAW DFT in VASP 6.6.1, in r²SCAN, HSE06 and PBEsol, all on that one structure, with a cutoff of 450 eV, real-space projectors, Gaussian smearing of 0.05 eV, the Γ point, and the Coulomb kernel cut off across the vacuum. The PAW files are Si_GW, N_GW, H, Mo_sv and F. Each energy is the difference of two self-consistent total energies, with and without the hole (ΔSCF). The hole is spherical and has no spin, and the rest of the core is frozen. The runs have no spin. The electron leaves the slab. Our own classical correction turns the thin slab, with a hole in every cell, into a thick solid with one hole. It treats the hole as a charge in a layered dielectric (after Komsa and Pasquarello, Phys. Rev. Lett. 110, 095505, 2013), whose permittivity is the slab's own answer to a field in r²SCAN. With a hole the bands' fillings are held, with few or no empty bands, so VASP's warnings of too few bands and of their order are expected. The energy is minimised until a step gains under 3 meV, or for at most 16 steps (twice, if those still gain over 30), in PBEsol from the ground state's orbitals, and then in each other functional from the last one's. That aims at the state which grows out of the ground state, though where the hole pulls an empty level down, electrons can drift into it. Charges are Bader's, from critic2, and count the hole's own. They're only a rough guide to a shift, since a hole makes its atom's basin swell, and the border between two atoms of one element moves easily. So a species' gain of Bader electrons overstates what the hole draws from the slab, most of all where its atom is bonded to the surface. A bond here is a distance within about 0.4 Å of the sum of two covalent radii.", "scale": "", "known_errors": "Our lab check was on OH, water and small molecules on oxides, half of them on TiO₂. r²SCAN missed 14 measured shifts between two lines of one element in one sample by 0.30 eV on average, or 11% of their mean size (HSE06 by 0.31 eV and PBEsol by 0.29 eV), and by 1.1 at most, and had the right sign in 14 of the 14 of 0.2 eV or more. It missed 4 distances between lines of unlike elements by 0.34 eV on average, or 0.16% (HSE06 by 0.26 eV and PBEsol by 0.53 eV), and by 0.5 at most. That met our own marks. It had no case like this one, with such a species on this sort of substrate, so these values' errors may be larger. A transition metal's own line in a compound is less sure: r²SCAN missed 6 measured shifts of Ti, Cr, Fe and Co between gases by 0.45 eV on average, or 18% (HSE06 by 0.30 eV). The scale of Mo is set in a metallic crystal, and carries over to other materials less well. On such scales r²SCAN's binding energies of gases were off from measurements by -0.1 to +0.1 eV for Sn, -1.2 to -0.3 eV for Ti, -1.1 to -0.3 eV for Cr, +0.3 to +0.4 eV for Fe and +0.2 to +0.9 eV for Co (at most 0.3%), and no other element was tested. A distance between such a line and another element's has that error too, and shifts between like compounds should be surer. On the molecules by which we chose the PAW files, r²SCAN's shifts differed on average from those of all-electron PySCF, whose whole core relaxes, by 0.17 eV for Mo (3%; 4 molecules; 0.04 eV in the final-state part alone), 0.03 eV for F (3%; 8 molecules; 0.01 eV in the final-state part alone), 0.18 eV for Si (7%; 6 molecules; 0.11 eV in the final-state part alone) and 0.04 eV for N (1%; 8 molecules; 0.02 eV in the final-state part alone). In tests on a few insulators and semiconductors, a line moved by 0.03 eV on average and 0.16 at most with the holes twice as far apart, at the same coverage (21 holes, in PBEsol); by 0.03 eV on average and 0.10 at most with a thicker slab (9 holes, in PBEsol); by 0.01 eV on average and 0.08 at most with a finer k-mesh (15 holes, in PBEsol); by 0.03 eV on average and 0.13 at most with a cutoff of 600 eV and exact projectors (9 holes, in r²SCAN). Between our thin slabs of one compound, the distance of the substrate's own lines from each other varies by up to about 0.4 eV (0.7 in SrTiO₃). No shift of a surface species from a free molecule was checked against measurements, and such a one also has the error of the face's vacuum level. The lines are for this coverage, and include the field of the species in the other cells. In three PBEsol tests outside metals, a quarter of the coverage moved a line by 0.14 to 0.37 eV, or 14 to 27% of the species' change to the vacuum level. A line also depends on its structure: bonds 0.02 Å shorter moved one molecule's Hf 4f by 0.22 eV.", "substrate": {"about": "Its own lines are of a hole on one atom near the clean slab's middle, which is only 5 Å under its outermost atoms, moved by their initial-state shifts to the mean of that element's atoms there.", "binding_energy_eV": {"Si 2p3/2": {"r²SCAN": 105.23, "HSE06": 105.27, "PBEsol": 105.11}, "N 1s": {"r²SCAN": 401.02, "HSE06": 401.07, "PBEsol": 401.17}}, "standard_deviation_of_those_atoms'_levels_in_r²SCAN_eV": {"Si": 0.29, "N": 0.36}, "electronic_permittivity_in_the_slab's_middle_in_r²SCAN": 4.0, "change_of_the_vacuum_level_from_the_clean_face's_in_r²SCAN_eV": 1.79}, "lines": [{"line": "Mo 3d5/2", "atom": "Mo1", "which_is": "Mo in F5Mo, bonded to 5 F, and to N of the surface", "atoms_like_it_with_itself": 1, "bond_lengths_ang": {"F": [1.85, 1.88, 1.91, 1.92, 1.93], "surface N": [1.77]}, "height_over_the_clean_face's_outermost_heavy_atom_ang": 0.5, "binding_energy_eV": {"r²SCAN": null, "HSE06": null, "PBEsol": null}}, {"line": "F 1s", "atom": "F2", "which_is": "F, bonded to Si of the surface", "atoms_like_it_with_itself": 1, "bond_lengths_ang": {"surface Si": [1.6]}, "height_over_the_clean_face's_outermost_heavy_atom_ang": -0.1, "binding_energy_eV": {"r²SCAN": 690.24, "HSE06": 690.19, "PBEsol": 690.19}, "shifts": [{"from": "free MoF6's F bonded to Mo", "eV": {"r²SCAN": -2.9, "HSE06": -3.02, "PBEsol": -2.91}, "initial-state_part_in_r²SCAN_eV": -2.7, "final-state_part_in_r²SCAN_eV": -0.2}], "in_r²SCAN": {"bader_charge_without_and_with_the_hole_e": [-0.85, -0.03], "species'_gain_of_bader_electrons_with_the_hole": 0.02, "correction_for_the_hole's_images_already_included_eV": 2.49}}, {"line": "F 1s", "atom": "F3", "which_is": "F in F5Mo, bonded to Mo", "atoms_like_it_with_itself": 1, "bond_lengths_ang": {"Mo": [1.92]}, "height_over_the_clean_face's_outermost_heavy_atom_ang": 1.7, "doubt": "Its energy was slow to settle, probably as electrons drifted into a level that the hole pulls down. So every functional's value may include some or all of that transfer, and a measured line may be split, or lie higher. ", "binding_energy_eV": {"r²SCAN": 687.43, "HSE06": 687.41, "PBEsol": 687.5}, "shifts": [{"from": "free MoF6's F bonded to Mo", "eV": {"r²SCAN": -5.71, "HSE06": -5.8, "PBEsol": -5.6}, "initial-state_part_in_r²SCAN_eV": -4.58, "final-state_part_in_r²SCAN_eV": -1.13}], "in_r²SCAN": {"bader_charge_without_and_with_the_hole_e": [-0.65, 0.03], "species'_gain_of_bader_electrons_with_the_hole": 0.35, "correction_for_the_hole's_images_already_included_eV": 2.73}}, {"line": "F 1s", "atom": "F4", "which_is": "F in F5Mo, bonded to Mo", "atoms_like_it_with_itself": 4, "bond_lengths_ang": {"Mo": [1.88]}, "height_over_the_clean_face's_outermost_heavy_atom_ang": 0.7, "binding_energy_eV": {"r²SCAN": 688.78, "HSE06": 688.76, "PBEsol": 688.79}, "shifts": [{"from": "free MoF6's F bonded to Mo", "eV": {"r²SCAN": -4.36, "HSE06": -4.45, "PBEsol": -4.31}, "initial-state_part_in_r²SCAN_eV": -3.2, "final-state_part_in_r²SCAN_eV": -1.16}], "in_r²SCAN": {"bader_charge_without_and_with_the_hole_e": [-0.63, 0.03], "species'_gain_of_bader_electrons_with_the_hole": 0.25, "range_of_the_like_atoms'_initial-state_shifts_from_this_one_eV": [-0.14, 0.04], "correction_for_the_hole's_images_already_included_eV": 2.62}}, {"line": "Si 2p3/2", "atom": "Si5", "which_is": "surface Si bonded to 3 N, and to F of the species", "atoms_like_it_with_itself": 1, "bond_lengths_ang": {"N": [1.7, 1.72, 1.72], "species F": [1.6]}, "height_over_the_clean_face's_outermost_heavy_atom_ang": -1.3, "binding_energy_eV": {"r²SCAN": 106.2, "HSE06": 106.32, "PBEsol": 106.01}, "shifts": [{"from": "the substrate's own line", "eV": {"r²SCAN": 0.97, "HSE06": 1.05, "PBEsol": 0.9}, "initial-state_part_in_r²SCAN_eV": 0.6, "final-state_part_in_r²SCAN_eV": 0.37}], "in_r²SCAN": {"bader_charge_without_and_with_the_hole_e": [3.13, 3.19], "correction_for_the_hole's_images_already_included_eV": 2.4}}, {"line": "N 1s", "atom": "N6", "which_is": "surface N bonded to Si, and to Mo of the species", "atoms_like_it_with_itself": 1, "bond_lengths_ang": {"Si": [1.72], "species Mo": [1.77]}, "height_over_the_clean_face's_outermost_heavy_atom_ang": -0.6, "rerun": "So r²SCAN and HSE06 were run again from r²SCAN's own ground state, which stops sooner, with less of that transfer, and those are the values here. Where a transfer is real, the first value may be the better one. PBEsol's correction for the images takes the new dipole too. At first r²SCAN gave 401.24 eV.", "doubt": "Its energy was slow to settle, probably as electrons drifted into a level that the hole pulls down. So every functional's value may include some or all of that transfer, and a measured line may be split, or lie higher. ", "binding_energy_eV": {"r²SCAN": 401.43, "HSE06": 401.68, "PBEsol": 401.5}, "shifts": [{"from": "the substrate's own line", "eV": {"r²SCAN": 0.42, "HSE06": 0.61, "PBEsol": 0.34}, "initial-state_part_in_r²SCAN_eV": 0.79, "final-state_part_in_r²SCAN_eV": -0.37}], "in_r²SCAN": {"bader_charge_without_and_with_the_hole_e": [-1.45, -1.23], "correction_for_the_hole's_images_already_included_eV": 2.55}}, {"line": "N 1s", "atom": "N7", "which_is": "surface N bonded to H and 2 Si", "atoms_like_it_with_itself": 1, "bond_lengths_ang": {"H": [1.02], "Si": [1.74, 1.74]}, "height_over_the_clean_face's_outermost_heavy_atom_ang": -3.5, "binding_energy_eV": {"r²SCAN": 401.89, "HSE06": 401.95, "PBEsol": 401.92}, "shifts": [{"from": "the substrate's own line", "eV": {"r²SCAN": 0.87, "HSE06": 0.87, "PBEsol": 0.75}, "initial-state_part_in_r²SCAN_eV": 0.69, "final-state_part_in_r²SCAN_eV": 0.18}], "in_r²SCAN": {"bader_charge_without_and_with_the_hole_e": [-1.93, -1.56], "correction_for_the_hole's_images_already_included_eV": 2.2}}, {"line": "N 1s", "atom": "N8", "which_is": "surface N bonded to 3 H and Si", "atoms_like_it_with_itself": 1, "bond_lengths_ang": {"H": [1.02, 1.03, 1.06], "Si": [1.83]}, "hydrogen_bonds": ["donated to N, 2.31 Å from the H", "donated to N, 1.78 Å from the H", "donated to F, 1.72 Å from the H"], "height_over_the_clean_face's_outermost_heavy_atom_ang": -0.9, "binding_energy_eV": {"r²SCAN": 404.38, "HSE06": 404.46, "PBEsol": 404.25}, "shifts": [{"from": "the substrate's own line", "eV": {"r²SCAN": 3.36, "HSE06": 3.39, "PBEsol": 3.09}, "initial-state_part_in_r²SCAN_eV": 2.41, "final-state_part_in_r²SCAN_eV": 0.95}], "in_r²SCAN": {"bader_charge_without_and_with_the_hole_e": [-1.53, -1.49], "correction_for_the_hole's_images_already_included_eV": 2.4}}], "agreement_of_the_functionals": {"shifts_whose_sign_they_agree_on": 7, "shifts_whose_sign_they_disagree_on": 0, "their_mean_span": "0.18 eV, or 7% of the shifts' mean size"}, "clean_face's_top_atoms'_binding_energies_in_r²SCAN_eV": ["N bonded to 2 H and Si, 1.0 Å deep: 402.50", "Si bonded to 4 N, 2.6 Å deep: 105.38", "N bonded to H and 2 Si, 2.2 Å deep: 401.38", "N bonded to 3 Si, 3.2 Å deep: 400.43", "N bonded to 3 Si, 3.0 Å deep: 401.13"], "structure": {"about": "In Å, with z along the outward normal. The atoms with lines are numbered, and the rest of the species and the slab's nearest atoms follow.", "cell_ang": [[10.728, 0.0, 0.0], [0.593, 10.854, 0.0], [0.0, 0.0, 21.0]], "atoms": ["Mo1 0.00 0.00 0.00", "F2 -0.39 -3.81 -0.61", "F3 -0.37 1.48 1.17", "F4 -1.82 -0.41 0.24", "Si5 0.04 -2.88 -1.84", "N6 0.26 -1.34 -1.13", "N7 2.32 -1.41 -3.97", "N8 3.30 -1.14 -1.40", "F -0.48 1.25 -1.36", "F 0.60 -0.90 1.50", "F 1.77 0.76 -0.20", "H 2.64 -1.91 -1.25", "H 1.57 -1.38 -3.28", "H 2.85 -0.30 -1.02", "H 4.17 -1.37 -0.83", "N -1.23 -2.84 -2.96", "N 1.52 -3.58 -2.38", "Si 1.75 -0.95 -5.55", "Si 3.83 -1.20 -3.15", "H -0.71 0.06 -2.84", "H -3.42 0.75 -0.72", "H 0.90 2.87 -0.80", "H 1.93 -4.10 -1.61", "H 2.99 1.61 -1.92", "H -0.89 -5.80 -1.76", "N 3.32 -0.72 -6.35", "N 4.79 -2.64 -3.07", "N 1.48 0.74 -5.47", "H 6.36 -1.49 -0.01", "N 5.74 -2.15 -0.47", "Si -2.16 -4.25 -3.04", "N 4.81 0.18 -3.42", "N -1.10 -0.26 -3.73", "N -1.16 -5.61 -2.72", "N -0.77 2.28 -4.11"]}, "run_times": ["the ground state of a slab in VASP, in PBEsol and then r²SCAN and then HSE06, with its answer to a field (112 atoms): 606 s on 16 vCPUs (AMD EPYC).", "a core hole of a slab in VASP, in PBEsol and then r²SCAN and then HSE06, 8 runs (112 atoms): 310 to 649 s each on 16 vCPUs (AMD EPYC, Intel Xeon).", "a core hole of a slab in VASP, in r²SCAN and then HSE06 (112 atoms): 497 s on 16 vCPUs (AMD EPYC)."]}